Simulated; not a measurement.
{"formula": "Tl2Pb2Te3", "space_group": "C2/m", "property": "effective masses", "method": {"name": "r²SCAN+rVV10 without spin–orbit coupling or phonons, as the bare bands' conductivity masses, averaged over each edge's carriers at 300 K", "program": "The DFT code and BoltzTraP2 26.3.1", "known_error": "In our tests on two lead chalcogenides, of whose gaps spin–orbit coupling takes much, masses without it were about four times the measured ones or more."}, "notes": ["A carrier's mass is the harmonic mean over directions.", "The distance to the next band is the least at one k-point, among the states within 0.1 eV of the edge.", "Coordinates of k are in the reciprocal axes of the conventional cell.", "The remaining notes are on the crystal's structure and ground state.", "The ground state's two gaps alone don't show whether spin–orbit coupling has inverted the bands.", "Without spin–orbit coupling, the gap in r²SCAN+rVV10 of a compound of Pb, Bi or Po can be far wider than the real one, as it is in PbTe and Bi₂Te₃.", "With spin–orbit coupling a gap in r²SCAN+rVV10 is usually too narrow, unless the bands are inverted, so it needn't be nearer the real one than the gap without."], "caution": "Some of these results are doubtful; see the notes after them.", "values": {"electron_mass_mₑ": 0.17, "electron_masses_by_direction_mₑ": {"at 15° from a": 0.13, "at 15° from the normal to the ab plane": 0.17, "along b": 0.26}, "electron_density_of_states_mass_mₑ": 0.36, "effective_density_of_conduction_states_at_300_K_per_cm3": 5.4e+18, "conduction_bottom_at": "zone-boundary point k = (0.5, 0.5, −0.5)", "distance_to_the_next_conduction_band_eV": 0.99, "hole_mass_mₑ": 0.29, "hole_masses_by_direction_mₑ": {"at 20° from [10−1]": 0.17, "along b": 0.25, "at 21° from [101]": 3.7}, "hole_density_of_states_mass_mₑ": 0.51, "effective_density_of_valence_states_at_300_K_per_cm3": 9e+18, "valence_top_at": "Γ", "distance_to_the_next_valence_band_eV": 0.34}, "structure": {"cell": {"a": 15.307, "b": 4.617, "c": 6.982, "beta": 91.23}, "sites": [["Tl", "4i", 0.1034, 0, 0.4173], ["Pb", "4i", 0.3651, 0, 0.1368], ["Te", "2a", 0, 0, 0], ["Te", "4i", 0.2765, 0, 0.7513]], "relaxed_in": "r²SCAN+rVV10", "starting_structure": "a calculated one from the Alexandria database"}, "ground_state": {"method": "r²SCAN+rVV10", "program": "dft", "energy_above_hull_meV_per_atom": 66, "magnetic_order": "none"}, "notes_on_the_results": {"notes": ["Spin–orbit coupling, which is left out, takes much of HSE06's least direct gap, so the real masses may be far from these, and even several times lighter.", "Spin–orbit coupling may invert these bands, which would make these masses false."]}, "run_times": {"this_property": ["r²SCAN+rVV10 single point with band energies, 6 runs (7 atoms, 120 k-points): from 10 s (bands at 65 k-points) to 22 s (bands at 320 k-points) on 16 vCPUs (Intel Xeon), summing to 94 s.", "BoltzTraP2, band interpolation and Boltzmann transport (7 atoms, 3 bands, 616 irreducible k-points): 26 s on 4 vCPUs (AMD EPYC).", "Together these used 27 vCPU-minutes."]}}